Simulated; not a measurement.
{"material": "Pnma PtSi(011) on Ccce AuSn₄(001)", "family": "joints between two conductors", "design": {"substrate": "AuSn4", "film": "PtSi", "fit": 1}, "method": "One abrupt interface between two stoichiometric slabs in vacuum, at 0 K, with the film strained to the substrate. Indices are on the axes of each space group's standard setting. Each crystal was relaxed beforehand in r²SCAN+rVV10 in VASP. The learned potential PET-MAD ranked its faces and endings, and with D3 chose the arrangement, and but for magnetic metals and some other magnets set the film's thinning and inner displacements and each slab's far face, which DFT holds as they are. r²SCAN+rVV10 in our DFT code (PAW, 480 eV, dipole correction) relaxed up to 6 Å on each side of the interface, and the same atoms of each slab alone, for up to three pairs of endings. The values are those of the pair with the highest work of separation less the cost of its two cuts, which is the potential's less what the bare slabs gain in DFT.", "check_against_measurements": {"summary": "The works were compared with published values for 30 pairs. The 6 pairs of solid elements, whose values rest on estimated surface energies, were 0.27 J/m² off (root mean square), but the 24 of a metal on a carbide, nitride or boride, mostly measured as liquid drops and then raised by 28% (the median by which the solid metals' calculated surface energies exceed their liquids' measured surface tensions), were 1.3 J/m² too high on average, and their differences hardly beat predicting none (1.15 against 1.26 J/m²). The work functions of 41 faces, nearly all of elements, were 0.31 eV off, and 0.11 eV too low on average. Works between other compounds, and the distance, are unchecked. About a fifth of the library was added after this comparison: most of its magnets, ordered alloys and semimetals, every crystal of over 24 atoms, and those with Pr, Nd or a noble gas.", "properties": {"work of separation": {"bar": "missed, with an error in a change of 1.18 J/m², against a bar of 0.45 and 1.44 for predicting no change", "least_change_taken_as_resolved": "1.45 J/m²"}, "contact potential": {"bar": "missed, with an error in a change of 0.41 eV, against a bar of 0.30 and 0.82 for predicting no change", "least_change_taken_as_resolved": "0.45 eV"}}}, "warnings": ["Nothing tests how far the two crystals would react in time, or whether this interface could be grown. Other faces, endings or oxygen contents can give very different values."], "caution": "Some of these results are doubtful; see the notes after them.", "substrate": {"formula": "AuSn4", "space_group": "Ccce", "lattice_lengths_A": [6.533, 11.803, 6.516], "face": "(001)", "cells_in_the_ending": 1, "outer_planes_before_relaxing": "Sn₂, Au at 1.1 Å, Sn₂ at 2.2 Å", "on_the_relaxed_bare_face": "each element's outermost atom lies at a depth of 0.0 Å for Sn and 1.3 Å for Au", "bare_work_function_eV": 4.38}, "film": {"formula": "PtSi", "space_group": "Pnma", "lattice_lengths_A": [5.611, 3.606, 5.932], "face": "(011)", "cells_in_the_ending": 1, "outer_planes_before_relaxing": "Si₂, Pt₂ at 0.9 Å, Pt₂ at 1.2 Å, Si₂ at 2.1 Å", "on_the_relaxed_bare_face": "each element's outermost atom lies at a depth of 0.0 Å for Si and 1.0 Å for Pt", "note": "The lattice lengths are the unstrained crystal's, and the bare levels the strained film's.", "bare_work_function_eV": 5.02}, "fit": "2 cells of PtSi(011) on 2 of AuSn₄(001), with [01-1] along [1-10], in 77.1 Å² and 104 atoms; the film is strained by +2.5% and −3.5% in the plane and +0.5% along its normal", "values": {"work_of_separation_J_per_m2": 1.76, "shortest_distance_across_A": 2.5, "contact_potential_eV": 0.63}, "standard_errors": {}, "definitions": {"work_of_separation_J_per_m2": "The energy to part the interface into two relaxed slabs, with the film still strained.", "shortest_distance_across_A": "The shortest distance between an atom of the substrate and one of the film.", "contact_potential_eV": "The film's work function less the substrate's, on the bare faces that join."}, "search": ["the learned potential PET-MAD, with D3's dispersion, relaxed 32 placings, and has a work of separation of 1.74 J/m² for this one", "AuSn₄ ends, before relaxing and in one cell of its face, in Sn₂, Au at 1.1 Å, Sn₂ at 2.2 Å", "PtSi ends, before relaxing and in one cell of its face, in Si₂, Pt₂ at 0.9 Å, Pt₂ at 1.2 Å, Si₂ at 2.1 Å"], "other_endings": [], "bonding": "shortest distance across 2.50 Å (Si–Au, the film's atom first); contacts within 1.17 times their covalent radii and 0.7 Å of both atoms' shortest: Si–Au 2.6 per nm² at 2.50–2.55 Å, Si–Sn 2.6 per nm² at 2.67–2.71 Å, Pt–Sn 9.1 per nm² at 2.73–3.12 Å", "structure": {"cell_A": [[-3.266, 5.901, 0.0], [-9.799, -5.901, 0.0], [0.0, 0.0, 38.4]], "symbols": "Sn Sn Au Sn Sn Sn Sn Au Sn Sn Sn Sn Au Sn Sn Sn Sn Au Sn Sn Sn Sn Au Sn Sn Sn Sn Au Sn Sn Sn Sn Au Sn Sn Sn Sn Au Sn Sn Si Si Pt Pt Pt Pt Si Si Si Si Pt Pt Pt Pt Si Si Si Si Pt Pt Pt Pt Si Si Si Si Pt Pt Pt Pt Si Si Si Si Pt Pt Pt Pt Si Si Si Si Pt Pt Pt Pt Si Si Si Si Pt Pt Pt Pt Si Si Si Si Pt Pt Pt Pt Si Si", "substrate_atoms": 40, "positions_from_the_learned_potential_A": [[-1.25, 1.39, 7.09], [-11.8, -1.39, 7.09], [-3.26, 0.01, 8.31], [-5.51, 1.56, 9.0], [-7.55, -1.55, 9.0], [-2.09, 1.58, 10.27], [-10.97, -1.57, 10.26], [-6.53, 0.0, 11.29], [-4.33, 1.55, 12.35], [-8.73, -1.55, 12.35], [-1.07, 1.55, 13.45], [-12.0, -1.55, 13.45], [-3.25, 0.06, 14.44], [-5.37, 1.7, 15.57], [-7.61, -1.36, 15.57], [-1.86, 1.88, 17.64], [-10.8, -1.41, 16.54], [-6.43, 0.04, 17.7], [-4.64, 2.12, 18.68], [-9.02, -0.76, 18.79], [-7.78, 1.39, 7.09], [-5.27, -1.39, 7.09], [-9.79, 0.01, 8.31], [-8.78, -4.35, 9.0], [-4.28, 4.35, 9.0], [-8.62, 1.58, 10.27], [-4.44, -1.57, 10.26], [-9.8, -5.9, 11.29], [-7.6, -4.36, 12.35], [-5.46, 4.36, 12.35], [-7.6, 1.55, 13.45], [-5.46, -1.55, 13.45], [-9.77, 0.04, 14.42], [-8.55, -4.21, 15.48], [-4.3, 4.6, 15.64], [-8.38, 2.09, 17.9], [-4.26, -1.24, 16.64], [-12.74, 0.15, 17.68], [-8.02, -3.56, 18.81], [-2.37, -1.01, 18.87], [-8.07, -3.87, 31.31], [-8.95, -0.41, 31.27], [-9.08, 1.86, 30.48], [-9.89, -2.58, 30.51], [-7.21, -1.65, 30.2], [-6.3, 2.81, 30.21], [-4.93, -1.87, 29.48], [-7.22, 0.65, 29.46], [-8.84, -2.34, 28.39], [-9.81, 1.04, 28.36], [-6.62, -2.58, 27.51], [-10.68, -1.09, 27.51], [-7.94, -0.09, 27.17], [-3.92, -1.61, 27.2], [-5.69, -0.31, 26.31], [-8.07, 2.17, 26.31], [-9.67, -0.8, 25.32], [-7.34, -3.29, 25.31], [-7.44, -1.02, 24.46], [-11.49, 0.49, 24.46], [-8.8, 1.46, 24.11], [-4.7, -0.05, 24.12], [-6.57, 1.22, 23.3], [-5.59, -2.16, 23.24], [-10.49, 0.76, 22.19], [-8.14, -1.76, 22.19], [-8.2, 0.53, 21.42], [-9.1, -3.88, 21.4], [-6.32, -2.95, 21.07], [-5.46, 1.44, 21.19], [-7.31, 2.72, 20.27], [-6.35, -0.62, 20.15], [-3.17, -0.92, 31.31], [-4.06, 2.54, 31.27], [-4.18, 4.81, 30.48], [-4.99, 0.37, 30.51], [-2.31, 1.3, 30.2], [-11.2, -0.14, 30.21], [-9.83, -4.82, 29.48], [-2.33, 3.6, 29.46], [-3.94, 0.61, 28.39], [-4.91, 3.99, 28.36], [-1.72, 0.37, 27.51], [-5.78, 1.86, 27.51], [-3.04, 2.87, 27.17], [-8.82, -4.57, 27.2], [-10.59, -3.26, 26.31], [-3.17, 5.12, 26.31], [-4.77, 2.14, 25.33], [-2.44, -0.34, 25.31], [-2.54, 1.94, 24.48], [-6.6, 3.43, 24.48], [-3.87, 4.42, 24.13], [-9.59, -2.98, 24.12], [-11.43, -1.7, 23.25], [-0.69, 0.81, 23.31], [-5.56, 3.67, 22.25], [-3.22, 1.21, 22.21], [-3.27, 3.51, 21.48], [-4.14, -0.99, 21.38], [-1.4, 0.01, 21.19], [-10.41, -1.41, 21.07], [-12.31, -0.22, 20.11], [-1.54, 2.33, 20.25]], "relaxed_positions_A": [[-1.25, 1.39, 7.09], [-11.8, -1.39, 7.09], [-3.26, 0.01, 8.31], [-5.51, 1.56, 9.0], [-7.55, -1.55, 9.0], [-2.09, 1.58, 10.27], [-10.97, -1.57, 10.26], [-6.53, 0.0, 11.29], [-4.33, 1.55, 12.35], [-8.73, -1.55, 12.35], [-1.07, 1.55, 13.45], [-12.0, -1.55, 13.45], [-3.25, 0.07, 14.45], [-5.36, 1.72, 15.54], [-7.63, -1.39, 15.55], [-1.92, 1.87, 17.65], [-10.83, -1.42, 16.51], [-6.45, 0.05, 17.67], [-4.68, 2.13, 18.68], [-9.07, -0.76, 18.8], [-7.78, 1.39, 7.09], [-5.27, -1.39, 7.09], [-9.79, 0.01, 8.31], [-8.78, -4.35, 9.0], [-4.28, 4.35, 9.0], [-8.62, 1.58, 10.27], [-4.44, -1.57, 10.26], [-9.8, -5.9, 11.29], [-7.6, -4.36, 12.35], [-5.46, 4.36, 12.35], [-7.6, 1.55, 13.45], [-5.46, -1.55, 13.45], [-9.76, 0.06, 14.42], [-8.59, -4.21, 15.47], [-4.32, 4.58, 15.61], [-8.48, 2.04, 17.84], [-4.32, -1.31, 16.6], [-12.77, 0.14, 17.67], [-8.04, -3.55, 18.82], [-2.4, -0.97, 18.84], [-8.05, -3.91, 31.37], [-8.94, -0.44, 31.33], [-9.06, 1.82, 30.54], [-9.88, -2.61, 30.57], [-7.19, -1.68, 30.26], [-6.28, 2.77, 30.27], [-4.91, -1.9, 29.54], [-7.21, 0.61, 29.52], [-8.82, -2.38, 28.44], [-9.79, 1.0, 28.42], [-6.6, -2.62, 27.57], [-10.67, -1.13, 27.57], [-7.92, -0.12, 27.23], [-3.9, -1.65, 27.26], [-5.68, -0.34, 26.36], [-8.05, 2.14, 26.37], [-9.65, -0.8, 25.38], [-7.35, -3.3, 25.36], [-7.44, -1.04, 24.47], [-11.48, 0.47, 24.5], [-8.8, 1.46, 24.16], [-4.71, -0.05, 24.17], [-6.58, 1.18, 23.31], [-5.57, -2.17, 23.26], [-10.5, 0.75, 22.23], [-8.19, -1.79, 22.22], [-8.22, 0.5, 21.46], [-9.11, -3.92, 21.43], [-6.36, -2.96, 21.12], [-5.51, 1.42, 21.19], [-7.38, 2.67, 20.24], [-6.37, -0.64, 20.13], [-3.15, -0.96, 31.37], [-4.04, 2.51, 31.33], [-4.16, 4.77, 30.54], [-4.98, 0.34, 30.57], [-2.29, 1.27, 30.26], [-11.18, -0.18, 30.27], [-9.81, -4.85, 29.54], [-2.31, 3.56, 29.52], [-3.92, 0.57, 28.44], [-4.89, 3.95, 28.42], [-1.7, 0.34, 27.57], [-5.77, 1.82, 27.57], [-3.02, 2.83, 27.23], [-8.8, -4.6, 27.26], [-10.58, -3.3, 26.36], [-3.15, 5.09, 26.37], [-4.76, 2.15, 25.37], [-2.45, -0.36, 25.36], [-2.54, 1.92, 24.5], [-6.59, 3.4, 24.5], [-3.88, 4.41, 24.18], [-9.6, -3.0, 24.17], [-11.45, -1.75, 23.29], [-0.68, 0.79, 23.33], [-5.58, 3.66, 22.26], [-3.26, 1.16, 22.22], [-3.29, 3.46, 21.51], [-4.18, -1.04, 21.4], [-1.42, -0.03, 21.21], [-10.44, -1.42, 21.1], [-12.35, -0.27, 20.09], [-1.53, 2.31, 20.26]], "largest_force_eV_per_A": 0.024}, "notes_on_the_results": {"warnings": ["The joined cell has rearranged, moving an atom of Sn in AuSn₄ by 1.3 Å, and another search could end elsewhere."]}, "run_times": ["structure search with the learned potential PET-MAD and D3 (104 atoms): 153 s on 16 vCPUs (AMD EPYC).", "r²SCAN+rVV10 relaxation of a slab in our DFT code, 3 runs (40 to 104 atoms): 65 to 338 s each on 16 vCPUs (Intel Xeon).", "r²SCAN+rVV10 single point of a slab in our DFT code, 3 runs (40 to 104 atoms): 58 to 330 s each on 16 vCPUs (AMD EPYC, Intel Xeon)."]}